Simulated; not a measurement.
{"material": "amorphous Zn₄₆In₃₈Hf₁₆ oxide", "family": "amorphous oxide semiconductors", "design": {"base": "Zn", "second": "In", "second_percent": 38, "third": "Hf", "third_percent": 16, "fourth": null, "fourth_percent": 0}, "nominal_atomic_percent": {"Hf": 6.81, "In": 16.17, "O": 57.45, "Zn": 19.57}, "method": "One cell of this glass, which learned potentials quenched from the melt and DFT then relaxed. One cell's values scatter about the glass's. Springs kept the hot anions from pairing. So fast a quench leaves more disorder than a real glass has, and the composition may really crystallise or unmix. VASP then calculated the cells in r²SCAN+rVV10 at one k-point, without spin. A cell counts as relaxed if no force is over 0.15 eV/Å. A learned potential proposes how the ions follow a strain or a field, and directions in which it slides are pinned. That can leave one cell's modulus a fifth too high. The moduli are Voigt's averages, an upper bound. Neighbours are counted within 1.32 times the cation's usual distance to its three nearest anions, and their means are over the cations. The mean bond length averages each kind of bond's median. The formation energy is from the elements' crystals and molecules, whose runs had their own cutoff and k-meshes, with no correction. The electrons' responses are plain r²SCAN's. The spectrum is of independent electrons on a finer mesh, with the empty bands raised by HSE06's shift. Tauc's line is fitted where α is 30,000 to 200,000 per cm, and no gap is given where it ends well below the cells' lowest transitions. The index is at 633 nm, from ε∞ in a finite field, with that spectrum's dispersion.", "check_against_measurements": {"summary": "Against measurements on dense films and bulk glasses of oxides and oxynitrides, this method's mean error, and its root-mean-square error in a change, were: density 1% low and 5% (45 cases); Young's modulus 18% low and 21% (29 cases); index 1% high and 3% (34 cases); dielectric constant κ 3% low and 37% (76 cases); Tauc gap 13% low and 23% (31 cases, and 1 with no value). Over amorphous materials of all sorts, they were 1% high and 2% for 50 bond lengths, and 1% high and 13% for 53 coordination numbers. No formation energy or thermal conductivity was compared.", "properties": {"density": {"bar": "met", "least_change_taken_as_resolved": "12%"}, "Young's modulus": {"bar": "missed, with an error in a change of 21% (23% among films), against a bar of 11% and 64% for predicting no change", "least_change_taken_as_resolved": "26%"}, "refractive index": {"bar": "missed, with an error in a change of 4.1% among films, against a bar of 3.5% and 19% for predicting no change", "least_change_taken_as_resolved": "7%"}, "dielectric constant κ": {"bar": "missed, with an error in a change of 37% (45% among films), against a bar of 15% and 90% for predicting no change", "least_change_taken_as_resolved": "57%"}, "mean bond length": {"bar": "missed, with an error in a change of 2.7% among films, against a bar of 2% and 22% for predicting no change", "least_change_taken_as_resolved": "4%"}, "mean coordination number": {"bar": "missed, with an error in a change of 13% (15% among films), against a bar of 10% and 69% for predicting no change", "least_change_taken_as_resolved": "17%"}}}, "atoms_in_the_cell": {"Hf": 7, "In": 16, "O": 58, "Zn": 20}, "density_g_per_cm3": 7.022, "youngs_modulus_gpa": 109.348, "mean_coordination": 5.116, "mean_bond_length_angstrom": 2.085, "formation_energy_ev_per_atom": -2.094, "bulk_modulus_gpa": 131.578, "shear_modulus_gpa": 40.157, "failures": [], "structure_from_the_learned_potential": {"cubic_cell_side_angstrom": 10.822, "positions_angstrom": {"Hf": [[9.636, 8.167, 0.938], [9.553, 7.646, 6.953], [6.977, 7.225, 9.659], [7.009, 5.872, 1.944], [1.444, 7.169, 9.837], [9.109, 0.151, 6.802], [4.821, 6.5, 4.413]], "In": [[1.911, 7.202, 2.981], [5.517, 1.515, 7.673], [9.38, 5.886, 4.175], [1.688, 6.267, 6.141], [3.112, 9.64, 5.559], [9.846, 5.242, 9.594], [4.155, 7.972, 0.71], [7.846, 2.916, 4.561], [4.188, 3.505, 5.441], [7.068, 4.866, 7.252], [10.391, 3.53, 6.537], [0.686, 10.418, 8.804], [3.284, 1.608, 10.697], [8.098, 2.867, 1.158], [1.549, 3.946, 3.68], [2.669, 4.235, 8.372]], "O": [[2.705, 6.405, 8.024], [10.74, 7.006, 8.518], [6.911, 10.067, 3.795], [8.045, 4.769, 5.398], [1.702, 4.127, 6.505], [3.696, 2.596, 7.323], [3.01, 8.481, 9.874], [5.928, 2.296, 5.392], [6.402, 4.046, 0.877], [8.02, 6.714, 7.899], [3.236, 2.731, 3.798], [0.343, 1.439, 6.799], [1.366, 3.691, 1.587], [4.939, 10.606, 6.544], [9.132, 3.928, 8.187], [7.769, 1.804, 2.874], [0.446, 8.604, 2.392], [9.501, 7.847, 4.848], [9.617, 10.723, 4.706], [1.643, 8.065, 5.031], [2.462, 10.29, 7.597], [0.468, 9.052, 10.413], [8.723, 2.08, 6.228], [4.171, 10.548, 3.914], [8.588, 7.228, 2.263], [5.311, 9.651, 0.971], [1.603, 10.769, 4.335], [4.381, 7.854, 5.878], [5.879, 6.871, 0.57], [9.851, 3.439, 0.209], [7.515, 1.356, 10.638], [8.278, 8.687, 10.278], [7.322, 0.446, 7.826], [9.641, 0.585, 8.903], [8.027, 9.113, 6.481], [3.727, 3.711, 10.174], [6.524, 3.183, 8.453], [4.679, 0.625, 9.48], [10.715, 6.532, 0.377], [1.778, 0.919, 1.343], [0.409, 5.711, 3.192], [8.131, 5.897, 10.684], [2.867, 5.576, 4.386], [8.582, 4.591, 2.58], [10.638, 3.085, 4.429], [1.571, 1.576, 9.482], [2.516, 6.616, 0.889], [1.238, 4.936, 9.722], [10.484, 9.42, 7.225], [5.171, 5.217, 6.076], [10.435, 5.838, 6.136], [5.709, 5.755, 8.77], [4.589, 1.65, 1.496], [6.617, 7.056, 3.773], [5.414, 4.931, 3.089], [3.984, 7.783, 2.917], [9.474, 10.293, 1.389], [5.556, 8.466, 8.668]], "Zn": [[2.899, 0.884, 3.034], [0.29, 1.236, 4.801], [10.452, 4.884, 1.556], [0.715, 10.212, 1.339], [0.13, 9.253, 4.34], [2.505, 4.735, 0.505], [4.973, 3.321, 2.224], [5.864, 0.515, 0.341], [5.325, 9.447, 2.842], [5.656, 4.178, 9.935], [5.727, 0.465, 4.809], [8.26, 2.172, 8.788], [2.152, 1.436, 7.371], [8.558, 0.032, 3.029], [6.381, 9.521, 7.298], [0.612, 2.336, 0.282], [3.981, 9.744, 8.775], [4.565, 6.958, 7.639], [8.621, 10.599, 10.36], [7.706, 8.505, 4.538]]}}, "structure_relaxed_by_dft": {"cubic_cell_side_angstrom": 10.797, "positions_angstrom": {"Hf": [[9.62, 8.159, 0.953], [9.527, 7.627, 6.942], [6.949, 7.205, 9.648], [6.982, 5.85, 1.95], [1.438, 7.152, 9.814], [9.095, 0.167, 6.772], [4.804, 6.487, 4.419]], "In": [[1.903, 7.185, 2.965], [5.509, 1.517, 7.65], [9.363, 5.882, 4.151], [1.681, 6.263, 6.132], [3.113, 9.626, 5.536], [9.811, 5.223, 9.573], [4.145, 7.962, 0.703], [7.814, 2.937, 4.534], [4.188, 3.514, 5.418], [7.054, 4.845, 7.249], [10.358, 3.525, 6.514], [0.689, 10.399, 8.781], [3.276, 1.614, 10.66], [8.062, 2.862, 1.154], [1.554, 3.933, 3.665], [2.657, 4.213, 8.353]], "O": [[2.687, 6.392, 8.023], [10.703, 6.993, 8.504], [6.916, 10.053, 3.798], [8.012, 4.79, 5.381], [1.689, 4.115, 6.479], [3.685, 2.597, 7.292], [2.988, 8.484, 9.856], [5.914, 2.304, 5.381], [6.348, 4.022, 0.921], [7.995, 6.693, 7.897], [3.253, 2.73, 3.77], [0.326, 1.435, 6.757], [1.361, 3.66, 1.582], [4.925, 10.588, 6.53], [9.1, 3.919, 8.161], [7.718, 1.799, 2.867], [0.441, 8.586, 2.383], [9.502, 7.835, 4.839], [9.595, 10.706, 4.693], [1.651, 8.051, 5.016], [2.448, 10.262, 7.558], [0.456, 9.026, 10.39], [8.692, 2.094, 6.203], [4.178, 10.502, 3.897], [8.58, 7.182, 2.273], [5.349, 9.596, 0.985], [1.612, 10.754, 4.302], [4.377, 7.847, 5.88], [5.845, 6.825, 0.576], [9.811, 3.425, 0.2], [7.491, 1.355, 10.612], [8.261, 8.656, 10.265], [7.315, 0.449, 7.798], [9.628, 0.603, 8.88], [8.015, 9.082, 6.472], [3.709, 3.694, 10.149], [6.501, 3.175, 8.445], [4.67, 0.631, 9.459], [10.686, 6.519, 0.384], [1.783, 0.917, 1.302], [0.419, 5.694, 3.189], [8.089, 5.848, 10.668], [2.873, 5.554, 4.381], [8.554, 4.56, 2.58], [10.605, 3.091, 4.399], [1.571, 1.599, 9.424], [2.507, 6.596, 0.877], [1.219, 4.917, 9.694], [10.464, 9.405, 7.205], [5.153, 5.223, 6.091], [10.405, 5.824, 6.126], [5.686, 5.732, 8.772], [4.561, 1.616, 1.501], [6.566, 7.094, 3.716], [5.436, 4.881, 3.164], [3.965, 7.75, 2.909], [9.461, 10.277, 1.378], [5.544, 8.449, 8.676]], "Zn": [[2.935, 0.878, 2.989], [0.295, 1.243, 4.751], [10.434, 4.861, 1.551], [0.74, 10.182, 1.327], [0.137, 9.242, 4.339], [2.492, 4.72, 0.5], [4.948, 3.276, 2.276], [5.85, 0.498, 0.351], [5.35, 9.362, 2.865], [5.642, 4.164, 9.942], [5.728, 0.475, 4.782], [8.243, 2.169, 8.782], [2.145, 1.431, 7.315], [8.543, 0.043, 3.008], [6.364, 9.491, 7.285], [0.597, 2.335, 0.242], [3.971, 9.73, 8.74], [4.555, 6.932, 7.637], [8.599, 10.575, 10.323], [7.705, 8.489, 4.528]]}}, "run_times": ["melt and quench on the learned potential PET-MAD-S 1.6 (with VASP's single points, to correct its pressure), 6 runs (96 to 101 atoms): 2,099 to 3,380 s each on 16 vCPUs (AMD EPYC, Intel Xeon).", "r²SCAN+rVV10 relaxation in VASP, 6 runs (96 to 101 atoms): 1,094 to 10,574 s each on 16 vCPUs (AMD EPYC, Intel Xeon).", "r²SCAN response to a field in VASP, 3 runs (96 to 101 atoms): 1,212 to 3,721 s each on 16 vCPUs (AMD EPYC).", "r²SCAN+rVV10 force constants in VASP, 3 runs (96 to 101 atoms): 1,352 to 2,211 s each on 16 vCPUs (AMD EPYC, Intel Xeon).", "r²SCAN+rVV10 elastic constants in VASP, 5 runs (96 to 101 atoms): 2,700 to 6,548 s each on 16 vCPUs (AMD EPYC, Intel Xeon).", "HSE06 levels in VASP, 3 runs (96 to 101 atoms): 199 to 344 s each on 16 vCPUs (AMD EPYC, Intel Xeon).", "r²SCAN optical spectrum in VASP, 3 runs (96 to 101 atoms): 1,566 to 2,968 s each on 16 vCPUs (AMD EPYC, Intel Xeon)."]}